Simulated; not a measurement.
{"formula": "HfCr3Ge2", "space_group": "P6_3/mmc", "property": "Bader charges", "method": {"name": "r²SCAN, with Bader's analysis of the density", "program": "our DFT code", "known_error": "In our tests on over 100 crystals, our DFT code's and VASP's mean charges of an element differed by 0.01 e in the median, and by about 0.3 e at most, in perchlorates, where our DFT code's match a calculation with all the electrons."}, "notes": ["A Bader charge is not an oxidation state: in a salt it's usually smaller, and in an alloy it also counts how the atoms share the space.", "Our own script averages the atoms' charges, and gives any maximum of the density on a bond between two like atoms of a non-metal or metalloid to those atoms.", "Electrons between the atoms, as in an electride, count as an atom's unless the density has a maximum there.", "The values leave out spin–orbit coupling.", "The remaining notes are on the crystal's structure and ground state.", "r²SCAN puts the magnetic metals Cr, Fe and Co too low in energy beside many of their compounds, so one that has been made can seem unstable, most of all where that element is among its competing phases.", "r²SCAN can give a metal moments that are too large, or that the real one lacks, and can choose the wrong order.", "r²SCAN's large moments on Cr made several metals' volumes over 5% too large in our tests."], "values": {"mean_charges_e": {"Hf": 1.55, "Cr": 0.34, "Ge": -1.28}, "mean_basin_volumes_Å3": {"Hf": 15.3, "Cr": 12.3, "Ge": 20.1}}, "structure": {"cell": {"a": 4.103, "c": 12.675}, "sites": [["Hf", "2b", 0, 0, 0.25], ["Cr", "2a", 0, 0, 0], ["Cr", "4f", "1/3", "2/3", 0.0718], ["Ge", "4f", "1/3", "2/3", 0.6314]], "relaxed_in": "r²SCAN", "starting_structure": "a guess, made by putting other elements into a known structure and scaling its cell"}, "ground_state": {"method": "r²SCAN", "program": "our DFT code", "energy_above_hull_meV_per_atom": 102, "magnetic_order": "ferrimagnetic"}, "run_times": {"this_property": ["Our DFT code, r²SCAN single point with Bader charges (12 atoms, 576 k-points, spin-polarised): 48 s on 16 vCPUs (Intel Xeon)."]}}